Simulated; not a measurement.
{"formula": "La2NiRh4As3", "space_group": "P-4m2", "property": "relaxed structure and formation energy", "method": {"name": "r²SCAN", "program": "dft", "known_error": "On magnetic metals in our tests, it missed measured formation enthalpies by 0.08 eV per atom and volumes by 2% on average. Its competing phases and elements may have used any of our builds. Put on one zero, their energies agreed within 0.13 meV per atom in nine of ten, but about one magnetic run in fifty ended in another state."}, "notes": ["A learned potential took the relaxation's first steps, and DFT finished it. No distortion of lower symmetry was looked for, except any that an order of spins or orbitals brings, so the crystal may be unstable against one.", "The hull is built from a list of measured and predicted phases of these elements, in the same method. Most of those were relaxed by a learned potential and then loosely by DFT, which in a few left the potential's cell as it was.", "In our tests the cohesive energies of 22 transition metals missed by 0.4 eV per atom on average, and a compound carries its elements' errors in proportion.", "The states at the Fermi level are averaged over about 0.1 eV.", "A label such as Rh1 counts that element's sites, in the structure's order.", "The formation energy is relative to double hcp La, ferromagnetic fcc Ni, fcc Rh and black As (not its usual form).", "Our list of phases has no other structure of this formula, so none was compared.", "r²SCAN can give a metal moments that are too large, or that the real one lacks, and can choose the wrong order."], "caution": "Some of these results are doubtful; see the notes after them.", "values": {"formation_energy_eV_per_atom": -0.935, "energy_above_hull_meV_per_atom": 27, "cohesive_energy_eV_per_atom": 5.22, "band_gap_eV": 0.0, "states_at_fermi_level_per_eV_per_atom": 0.63, "unenhanced_sommerfeld_coefficient_mJ_per_K2_per_mol_of_atoms": 1.49, "density_g_per_cm3": 8.93, "volume_Å3_per_atom": 18.09, "magnetic_order": "ferromagnetic", "kind_of_order_is_decided_in_this_method": false, "net_moment_μB_per_formula_unit": 0.77, "dimensions_of_bonding": 3, "is_polar": false, "nearest_neighbours_Å": {"Rh–As": 2.43, "Ni–Rh": 2.45, "La–Ni": 3.22}, "neighbours": {"La": "2 Ni at 3.22 Å, 6 As (2 at 3.22 and 4 at 3.24 Å) and 8 Rh (4 at 3.23 and 4 at 3.36 Å) [LaAs₆ trigonal prism; 1 more As at 3.99 Å]", "Ni": "4 Rh at 2.45 Å, 4 As at 3.00 Å and 4 La at 3.22 Å", "Rh1 and Rh2": "4 As at 2.53 Å, 4 Rh at 3.00 Å and 4 La at 3.36 Å [RhAs₄ tetrahedron, angles 107 to 114°]", "Rh3": "3 As (1 at 2.43 and 2 at 2.45 Å), 2 Ni at 2.45 Å and 4 La at 3.23 Å", "As1": "4 Rh at 2.45 Å, 4 Ni at 3.00 Å and 4 La at 3.22 Å", "As2": "5 Rh (1 at 2.43 and 4 at 2.53 Å) and 4 La at 3.24 Å"}, "lowest_mixture_of_other_formulas": [{"formula": "LaRh3As2", "space_group": "C2/m", "share_of_atoms": 0.6, "formation_energy_eV_per_atom": -0.96, "structure_is_from": "Alexandria"}, {"formula": "LaRhAs", "space_group": "I4_1md", "share_of_atoms": 0.3, "formation_energy_eV_per_atom": -1.285, "structure_is_from": "the Materials Project"}, {"formula": "Ni", "share_of_atoms": 0.1}], "energy_above_that_mixture_meV_per_atom": 27}, "structure": {"cell": {"a": 4.239, "c": 10.07}, "sites": [["La", "2g", 0, 0.5, 0.2407], ["Ni", "1a", 0, 0, 0], ["Rh", "1c", 0.5, 0.5, 0.5], ["Rh", "1d", 0, 0, 0.5], ["Rh", "2g", 0, 0.5, 0.8782], ["As", "1b", 0.5, 0.5, 0], ["As", "2g", 0, 0.5, 0.637]], "relaxed_in": "r²SCAN", "before_relaxation": {"source": "a calculated one from the Alexandria database", "space_group": "P-4m2", "cell": {"a": 4.26, "c": 10.169}, "sites": [["La", "2g", 0, 0.5, 0.2387], ["Ni", "1a", 0, 0, 0], ["Rh", "1c", 0.5, 0.5, 0.5], ["Rh", "1d", 0, 0, 0.5], ["Rh", "2g", 0, 0.5, 0.8755], ["As", "1b", 0.5, 0.5, 0], ["As", "2g", 0, 0.5, 0.6364]]}}, "notes_on_the_results": {"notes": ["Through its 6 As, La shares faces with 2 La, edges with 2 La, 2 Ni and 9 Rh, and corners with 8 La (La–As–La 125 to 135°), 4 Ni and 10 Rh. Through its 4 As, Ni shares edges with 4 La, 4 Ni and 4 Rh, and corners with 8 La, 4 Ni (Ni–As–Ni 180°) and 8 Rh. Through their 4 As, Rh1 and Rh2 each share edges with 4 La and 4 Rh, and corners with 8 La and 8 Rh (Rh–As–Rh 114 to 123°). Through its 3 As, Rh3 shares edges with 5 La and 2 Ni, and corners with 2 La, 4 Ni and 10 Rh (Rh–As–Rh 105 to 123°).", "The magnetic order is undecided, since the lowest states are too close to rank with confidence."]}, "run_times": {"relaxation_and_ground_state": ["The learned potential PET-OMat, first guess at the structure, which DFT may not use (10 atoms): 8 s on 4 vCPUs (Intel Xeon).", "r²SCAN single point, 6 runs (10 atoms): from 14 s (196 k-points, light settings) to 28 s (216 k-points, spin-polarised, light settings) on 4 vCPUs, summing to 2.4 min.", "r²SCAN single point, 9 runs (spin-polarised): from 17 s (10 atoms, 486 k-points) to 3.9 min (40 atoms, 216 k-points) on 16 vCPUs (AMD EPYC), summing to 9.0 min.", "r²SCAN relaxation, 2 runs (spin-polarised, 5 steps): 21 s (10 atoms, 200 k-points) and 2.5 min (40 atoms, 60 k-points) on 16 vCPUs (AMD EPYC).", "r²SCAN single point (20 atoms, 100 k-points, spin-polarised, light settings): 95 s on 16 vCPUs (AMD EPYC).", "r²SCAN single point with band energies (10 atoms, 864 k-points, bands at 126 k-points, spin-polarised): 47 s on 16 vCPUs (AMD EPYC).", "Together these used 3.9 vCPU-hours."]}}